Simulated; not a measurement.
{"formula": "Au6SiBi2", "space_group": "Fm-3m", "property": "optical response and colour of a metal", "method": {"name": "r²SCAN", "program": "dft", "known_error": "In our tests on 21 metals, its reflectance near 633 nm missed the measured one by 4 percentage points in the median, but by 19 to 28 in copper, TiN and AuAl₂, and in an earlier test by 38 in VN."}, "notes": ["The spectrum is that of independent particles, without local fields or spin–orbit coupling. The free electrons' damping isn't calculated, but taken as 0.1 eV. The transitions between bands are smeared by 0.1 eV, and their lifetimes, which would smooth peaks and dips, are left out.", "A reflectance is a flat surface's at normal incidence, and the colour is that of its mirror reflection in daylight. They and ε are means over polarisations. The film is free-standing and has that mean ε, and the sunlight is AM1.5G. The sphere is far smaller than the wavelength, and a value for a range is a mean over photon energy.", "r²SCAN puts the filled d bands of Au too high, so any transitions from them begin too low, in a true metal by some tenths of an eV.", "The lowest plasmon is taken as the first energy at which ε₁ rises through zero with an ε₂ under 2, or under 5 if that zero is sharp. The strongest peak of energy loss can lie far higher. Over 8 eV ε₁ often grazes zero, so the plasmon can be many eV wide, and another zero could have counted. Its energy hasn't been tested against measurement."], "structure": {"cell": {"a": 9.045}, "sites": [["Au", "24e", 0.272, 0, 0], ["Si", "4a", 0, 0, 0], ["Bi", "8c", 0.25, 0.25, 0.25]], "relaxed_in": "r²SCAN", "starting_structure": "a calculated one from the Alexandria database"}, "values": {"unscreened_plasma_energy_of_free_electrons_eV": 6.97, "lowest_plasmon_eV": 11.53, "interband_onset_eV": null, "reflectance_percent": {"450 nm": 62, "550 nm": 69, "633 nm": 68, "650 nm": 67}, "permittivity_at_633_nm": {"ε1": -13, "ε2": 27}, "interband_ε2": {"0.5 eV": 81, "0.75 eV": 44, "1 eV": 22, "1.25 eV": 16, "1.5 eV": 19, "2 eV": 25, "3 eV": 12, "5 eV": 5.1}, "plasmonic_quality_−ε1/ε2_at_633_nm": 0.46, "colour_CIELAB": {"L*": 86, "a*": -2, "b*": 5, "C*": 5}, "sunlight_absorbed_by_an_opaque_piece_percent": 28, "daylight_through_a_10_nm_film_percent": 19, "absorption_of_a_small_sphere_in_water_um2_per_um3": {"400 to 700 nm": 14, "700 to 1350 nm": 4.4}, "mean_interband_ε2_from_800_to_2500_nm": 31}, "ground_state": {"method": "r²SCAN", "program": "dft", "energy_above_hull_meV_per_atom": 104, "magnetic_order": "none"}, "notes_on_the_results": {"notes": ["With the transitions between bands, the lowest plasmon lies at 11.53 eV, where the mean ε₁ rises through zero and ε₂, with the free electrons' part, is 1.6.", "Up to 8 eV, the mean ε₂ of the transitions between bands has local peaks of 29 at 1.8 eV and 5.8 at 6.1 eV. It is already over 1 at 0.3 eV, the lowest energy that is looked at, so no onset is given. A clear window, in which it stays under 1 just above the plasmon, is looked for only where the plasmon lies under 5 eV.", "The absorption of a small sphere of it in water has no strong, clear peak between 0.5 and 5 eV, but rises to 103 μm² per μm³ by 5 eV. The sphere's plasmon needs ε₁ near −3.5 and a small ε₂."]}, "run_times": {"this_property": ["r²SCAN single point with independent-particle optics (9 atoms, 7×7×7 k-mesh, 131 bands, k·p interpolation between the k-points): 57 s on 4 vCPUs (Intel Xeon)."]}}